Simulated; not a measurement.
{"formula": "C8H12N2S4", "space_group": "P2_1/c", "property": "orbital make-up of the electronic states", "method": {"name": "r²SCAN+rVV10, with Löwdin's projections of the states", "program": "our DFT code", "known_error": "In our tests on 61 crystals, our DFT code and VASP agreed within 0.05 eV on a centre and 1 point on a share nine times in ten, but another choice of orbitals often changes a share by 10 to 60% of itself, and typically moves a centre by 0.1 eV, or by 0.3 for an early metal's d and 0.7 for a metal's p."}, "notes": ["Our DFT code projects the states on free atoms' orbitals, made orthogonal by Löwdin's method, and our own script averages over energy, so counts and shares are approximate.", "A shell's centre is the mean energy of the middle 80% of its filled states, over all its element's atoms, and its marks are the means around their 10% and 90% points. Its count includes its share of the bonds, so a formally empty shell has one too.", "Energies are from the valence-band top, and states are counted down to −12 eV. A shell may have gaps between its marks, so its centre is a mean and needn't be a level. Weight in a distant band can pull a mark far out, and the centre too.", "The shares of the highest filled and the lowest empty state are means over any states that are degenerate with them. Those within 0.3 eV can differ, since a flatter band nearby can outweigh that state.", "The rest of the states lies in shells that aren't named, such as most elements' outer s, or in no orbital, as between the atoms.", "The remaining notes are on the crystal's structure and ground state.", "In a crystal of molecules, the gap in r²SCAN+rVV10 was typically 35 to 45% narrower than by G₀W₀ in our tests."], "caution": "Some of these results are doubtful; see the notes after them.", "structure": {"cell": {"a": 5.539, "b": 9.918, "c": 10.036, "beta": 96.53}, "sites": [["C", "4e", -0.0098, 0.2017, 0.3712], ["C", "4e", 0.0184, 0.7233, 0.2813], ["C", "4e", 0.2722, 0.0614, 0.2461], ["C", "4e", 0.4379, 0.5591, 0.5296], ["H", "4e", 0.0088, 0.2045, 0.9279], ["H", "4e", 0.0524, 0.1769, 0.6963], ["H", "4e", 0.167, 0.6458, 0.102], ["H", "4e", 0.206, 0.7192, 0.3279], ["H", "4e", 0.2424, 0.5577, 0.4996], ["H", "4e", 0.5147, 0.6547, 0.501], ["N", "4e", 0.1265, 0.122, 0.159], ["S", "4e", 0.2615, 0.1006, 0.4182], ["S", "4e", 0.4861, 0.5591, 0.7115]], "relaxed_in": "r²SCAN+rVV10", "starting_structure": "a measured one from the Crystallography Open Database"}, "values": {"filled_shells": {"C 2p": {"electrons_per_atom": 2.8, "centre_eV": -5.22, "lower_mark_eV": -8.6, "upper_mark_eV": -2.8}, "H 1s": {"electrons_per_atom": 0.7, "centre_eV": -5.51, "lower_mark_eV": -10.1, "upper_mark_eV": -2.3}, "N 2p": {"electrons_per_atom": 3.6, "centre_eV": -3.25, "lower_mark_eV": -8.3, "upper_mark_eV": -0.3}, "S 3p": {"electrons_per_atom": 3.9, "centre_eV": -2.72, "lower_mark_eV": -7.0, "upper_mark_eV": -0.3}}, "shares_within_0.3_eV_of_the_valence_band_top_percent": {"S 3p": 55, "N 2p": 27, "H 1s": 9, "C 2p": 7, "the rest": 1}, "shares_within_0.3_eV_of_the_conduction_band_bottom_percent": {"C 2p": 39, "N 2p": 25, "S 3p": 15, "H 1s": 5, "the rest": 17}, "shares_of_the_highest_filled_state_percent": {"S 3p": 57, "N 2p": 27, "H 1s": 9, "C 2p": 7, "the rest": 1}, "shares_of_the_lowest_empty_state_percent": {"C 2p": 38, "N 2p": 23, "S 3p": 15, "H 1s": 6, "the rest": 18}}, "ground_state": {"method": "r²SCAN+rVV10", "program": "our DFT code", "energy_above_hull_meV_per_atom": 189, "magnetic_order": "none"}, "notes_on_the_results": {"notes": ["What a shell has below the lowest energy that is counted, as in the 2s bands of N, O and F, is left out, so its count can be short. That limit may run through a band here, so the marks and centres of H 1s may depend on it.", "The remaining notes are on the crystal's structure and ground state.", "Its volume ends 7% smaller than in the measured structure from which it began. The calculation leaves out thermal and zero-point expansion."]}, "run_times": {"this_property": ["Our DFT code, r²SCAN+rVV10 single point with density of states (52 atoms, 45 k-points, 360-point k-mesh for the density of states): 89 s on 16 vCPUs (AMD EPYC)."]}}